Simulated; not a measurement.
{"property": "the formation energy and dipole of a step, from a vicinal face", "crystal": "fcc Ir", "terrace": "(111)", "step": "the B step (close-packed, with a triangular microfacet)", "vicinal_face": "(331)", "PBEsol_sizes_ang": {"terraces' width": 5.48, "step's period": 2.71, "step's height": 2.21}, "series": ["The B step (close-packed, with a triangular microfacet) on Ir(111), by the terraces' width", "The B step (close-packed, with a triangular microfacet) between (111) terraces, on the (331) faces of fcc crystals, by the crystal"], "method": "Plane-wave PAW DFT in VASP 6.6.1, in r²SCAN+rVV10, PBEsol, RPBE and LDA, with the dataset Ir (made for PBE), a cutoff of 400 eV and 0.3 eV of first-order Methfessel–Paxton smearing, from which the energies are extrapolated to none. In rVV10, b is 11.95. PBEsol relaxed the atoms, keeping their symmetry, until no force passed 0.005 eV/Å, with rough real-space projectors and 48 k-points in the whole zone. Each method's energy is a single point on that structure, stretched to the method's own bulk lattice, on 240 k-points in PBEsol and as dense a mesh in the others. Each slab's energy includes a small correction for the truncation of its Ewald sum. The runs have no spin. There is no spin–orbit, zero-point or thermal term. No reconstruction was tried, though some real faces and edges have one.", "definitions": "A vicinal face is a regular staircase of terraces and steps, each one layer high. The step's energy is the face's energy less that of its terraces, for each period or length of step, so it includes the steps' interaction at this spacing. The terraces' part is read from a straight line through the energies of relaxed flat slabs of 4 to 12 layers, whose single points have 1681 k-points, at as many Ir atoms for the area projected on the terrace. That fit, and the mean that gives the terrace's work function, weight the thicker slabs more. The dipole is the fall in the work function from the flat terrace's, times the face's area for each period of step and the vacuum's permittivity, and is positive with its positive end outward. Each slab was cut from the bulk crystal with a centre of inversion, so that its two faces are alike, and no atom is held. Lengths are in Å, and atoms are listed from the outermost in. Neighbours are those within 3.25 Å as cut. An atom's move and the mean change in its distances to them are from the slab as cut. Its d centre is the mean energy of its filled d states, relative to the Fermi level.", "known_errors": "This method missed our check against 13 measured step energies, some of which are free energies at high temperature. r²SCAN+rVV10's median error was 17% (PBEsol 11%, LDA 14%, RPBE 41%), within our mark of 20%, but only 61% of clearly different pairs came in the right order, where we asked for 80%. Its eight values on Cu, Ag, Pt and Pb were all within 20%, and two on TiN(100) within 31%. On Nb(110) it was five times the measured value, whose surface probably held oxygen. Its dipoles were 28% under the measured one on Cu(111), and 76% under on Pt(111). In PBEsol tests, steps' energies on Cu(111), Cu(100), Ru(0001), Mo(110) and Ir(111) stayed within ±1.5% in slabs 16 to 24 Å thick. Al's were up to 17% higher at 18 Å than at 24 Å with a denser k-mesh and wider smearing, and their dipoles were up to 3.5 times as large, or of the other sign. From 24 to 36 Å, four of Al's then stayed within ±3%, though their dipoles still moved by 10 to 28%. One on Ir(110) varied by ±9% from 18 to 30 Å, one on Pb(100) by ±10% from 18 to 24 Å, and one on Pb(111) by ±13% from 18 to 36 Å. On wide terraces of Cu and Ag, a k-mesh 1.7 times as dense each way moved them by 1 to 3%. Relaxing in each method moved those on Cu, Ru, Mo and TiN(100) by at most 0.5%. None of 13 steps found a lower structure when shaken in a cell twice as long.", "step_energy_meV_per_period": {"r²SCAN+rVV10": 679, "PBEsol": 686, "RPBE": 549, "LDA": 710}, "step_energy_meV_per_ang": {"r²SCAN+rVV10": 249.5, "PBEsol": 252.9, "RPBE": 199.7, "LDA": 262.4}, "agreement": "The methods agree on its sign, and their range is 25% of their mean.", "changes_in_PBEsol's_energy_per_period_in_numerical_checks": {"a slab about 13 Å thick in place of 18": "+6 meV (1%)", "a k-mesh about 1.25 times as coarse each way": "-3 meV (0%)", "the two flat slabs of the nearest thicknesses in place of the line through all": "+2 meV (0%)"}, "trial_with_spin": "In r²SCAN+rVV10, on the relaxation's k-mesh and begun with 1 μB on each transition-metal atom, the thinner slab kept no moment over 0.05 μB.", "vicinal_face's_surface_energy_J_per_m2": {"r²SCAN+rVV10": 3.345, "PBEsol": 3.159, "RPBE": 2.45, "LDA": 3.314}, "vicinal_face's_work_function_eV": {"r²SCAN+rVV10": 5.18, "PBEsol": 5.2, "RPBE": 4.94, "LDA": 5.44}, "step_dipole_debye_per_period": {"r²SCAN+rVV10": 0.191, "PBEsol": 0.183, "RPBE": 0.179, "LDA": 0.176}, "change_in_PBEsol's_dipole_on_the_thinner_slab": "-0.009 debye (5%)", "in_PBEsol": {"missing_neighbours_per_period_beyond_the_terraces'": 2.0, "estimate_from_the_terrace's_energy_and_square_roots_of_neighbour_counts_meV_per_period": 793, "fall_in_the_step's_energy_by_relaxation_meV_per_period": 181, "slab": {"face": "(331)", "atoms": {"Ir": 19}, "thickness_in_the_terrace's_layers": 8.1, "cell_ang": [[2.712, 0.0, 0.0], [1.356, 5.911, 0.0], [0.0, 0.0, 27.8]], "upper_face's_atoms_that_lack_neighbours": ["Ir at 2.71 1.81 21.66; 7 neighbours; moved by +0.00 -0.06 -0.15; bonds -2.4%; d centre -2.92 eV", "Ir at 2.71 5.63 20.87; 9 neighbours; moved by +0.00 +0.03 -0.07; bonds -1.6%; d centre -3.38 eV", "Ir at 1.36 3.46 20.12; 11 neighbours; moved by +0.00 +0.04 +0.06; bonds +0.0%; d centre -3.61 eV"]}}, "terrace's_surface_energy_J_per_m2": {"r²SCAN+rVV10": 2.881, "PBEsol": 2.668, "RPBE": 2.066, "LDA": 2.805}, "terrace's_work_function_eV": {"r²SCAN+rVV10": 5.63, "PBEsol": 5.63, "RPBE": 5.35, "LDA": 5.86}, "bulk_lattices_ang": {"r²SCAN+rVV10": {"a": 3.848}, "PBEsol": {"a": 3.835}, "RPBE": {"a": 3.888}, "LDA": {"a": 3.826}}, "run_times": ["r²SCAN+rVV10 fit of a bulk lattice, in VASP (1 atoms): 113 s on 16 vCPUs (AMD EPYC).", "PBEsol fit of a bulk lattice, in VASP (1 atoms): 34 s on 16 vCPUs (AMD EPYC).", "RPBE fit of a bulk lattice, in VASP (1 atoms): 33 s on 16 vCPUs (AMD EPYC).", "LDA fit of a bulk lattice, in VASP (1 atoms): 56 s on 16 vCPUs (AMD EPYC).", "PBEsol relaxation of a slab, in VASP, 11 runs (4 to 19 atoms): 45 to 435 s each on 16 vCPUs (AMD EPYC, Intel Xeon).", "r²SCAN+rVV10 single point of a slab, in VASP, 11 runs (4 to 19 atoms): 92 to 1,298 s each on 16 vCPUs (AMD EPYC, Intel Xeon).", "PBEsol single point of a slab, in VASP, 16 runs (4 to 19 atoms): 43 to 343 s each on 16 vCPUs (AMD EPYC, Intel Xeon).", "RPBE single point of a slab, in VASP, 11 runs (4 to 19 atoms): 36 to 420 s each on 16 vCPUs (AMD EPYC, Intel Xeon).", "LDA single point of a slab, in VASP, 15 runs (4 to 19 atoms): 27 to 483 s each on 16 vCPUs (AMD EPYC, Intel Xeon)."]}